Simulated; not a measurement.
{"formula": "SrCaMnTe3", "space_group": "Cmcm", "property": "infrared spectrum", "method": {"name": "r²SCAN+rVV10, from the harmonic vibrations at Γ and the Born charges, with those charges from Berry phases, and with the electronic permittivity in PBEsol+U (U = 3.9 eV on Mn)", "program": "dft", "known_error": "In our tests of r²SCAN on 200 measured infrared and Raman lines of 41 crystals, half of the frequencies were within 1.6% and nine in ten within 7%, soft ones worst, but no intensity was compared with a measurement; none of those tests was on a magnet."}, "notes": ["By symmetry, the optical modes are 5Ag + 4B1g + B2g + 5B3g, seen in Raman spectra alone; 6B1u + 6B2u + 4B3u, seen in infrared spectra alone; and 2Au, seen in neither.", "Only a few kinds of bond are examined in naming a mode's motion, so it may also stretch others.", "The magnetic order has less symmetry than the atoms, and the modes are averaged over its domains, so any splitting that it causes is left out.", "The lines are at their harmonic, transverse frequencies. Stability away from Γ wasn't calculated. Intensities are areas, averaged over directions and for a mole of the formula as it's written. A relative one has the largest as 100, and is null where symmetry forbids the line. Brackets give the direction of the field that is absorbed. Only the main shares of the kinetic energy are given.", "The values leave out spin–orbit coupling.", "The remaining notes are on the crystal's structure and ground state.", "Without a U, the gap in r²SCAN+rVV10 of a compound with moments on an open d shell can be several times too narrow.", "With spin–orbit coupling a gap in r²SCAN+rVV10 is usually too narrow, so it needn't be nearer the real one than the gap without.", "r²SCAN+rVV10 can choose the wrong magnetic order, or give one to a crystal that really has none."], "caution": "Some of these results are doubtful; see the notes after them.", "values": {"infrared_active_lines": 16, "strongest_line_cm-1": 164, "its_intensity_km_per_mol": 285, "total_intensity_km_per_mol": 1038, "highest_polar_longitudinal_frequency_cm-1": 226, "lines": [{"frequency_cm-1": 30, "symmetry": "B1u (∥ c)", "relative_intensity": 4, "raman_active": false, "kinetic_energy": "Te 59%, Sr 27%"}, {"frequency_cm-1": 40, "symmetry": "B3g", "relative_intensity": null, "raman_active": true, "kinetic_energy": "Te 55%, Sr 39%"}, {"frequency_cm-1": 49, "symmetry": "B1g", "relative_intensity": null, "raman_active": true, "kinetic_energy": "Te 60%, Sr 24%, Mn 16%"}, {"frequency_cm-1": 50, "symmetry": "Ag", "relative_intensity": null, "raman_active": true, "kinetic_energy": "Te 60%, Sr 22%, Mn 17%"}, {"frequency_cm-1": 57, "symmetry": "Au", "relative_intensity": null, "raman_active": false, "kinetic_energy": "Te 88%"}, {"frequency_cm-1": 75, "symmetry": "B1u (∥ c)", "relative_intensity": 0, "raman_active": false, "kinetic_energy": "Te 84%"}, {"frequency_cm-1": 76, "symmetry": "B3u (∥ a)", "relative_intensity": 0, "raman_active": false, "kinetic_energy": "Te 79%, Mn 17%"}, {"frequency_cm-1": 76, "symmetry": "B3g", "relative_intensity": null, "raman_active": true, "kinetic_energy": "Te 54%, Sr 25%, Mn 22%"}, {"frequency_cm-1": 80, "symmetry": "B1g", "relative_intensity": null, "raman_active": true, "kinetic_energy": "Te 79%"}, {"frequency_cm-1": 84, "symmetry": "B2g", "relative_intensity": null, "raman_active": true, "kinetic_energy": "Te 100%"}, {"frequency_cm-1": 84, "symmetry": "B2u (∥ b)", "relative_intensity": 2, "raman_active": false, "kinetic_energy": "Te 78%"}, {"frequency_cm-1": 90, "symmetry": "B1u (∥ c)", "relative_intensity": 21, "raman_active": false, "kinetic_energy": "Sr 57%, Te 38%"}, {"frequency_cm-1": 92, "symmetry": "B3g", "relative_intensity": null, "raman_active": true, "kinetic_energy": "Te 93%"}, {"frequency_cm-1": 96, "symmetry": "Ag", "relative_intensity": null, "raman_active": true, "kinetic_energy": "Te 52%, Sr 44%"}, {"frequency_cm-1": 101, "symmetry": "B2u (∥ b)", "relative_intensity": 34, "raman_active": false, "kinetic_energy": "Sr 57%, Te 42%"}, {"frequency_cm-1": 102, "symmetry": "B3u (∥ a)", "relative_intensity": 24, "raman_active": false, "kinetic_energy": "Sr 84%"}, {"frequency_cm-1": 108, "symmetry": "B1g", "relative_intensity": null, "raman_active": true, "kinetic_energy": "Sr 66%, Te 32%"}, {"frequency_cm-1": 113, "symmetry": "Ag", "relative_intensity": null, "raman_active": true, "kinetic_energy": "Te 78%, Sr 22%"}, {"frequency_cm-1": 116, "symmetry": "B3g", "relative_intensity": null, "raman_active": true, "kinetic_energy": "Te 72%, Sr 27%"}, {"frequency_cm-1": 120, "symmetry": "B2u (∥ b)", "relative_intensity": 22, "raman_active": false, "kinetic_energy": "Te 74%, Sr 22%"}, {"frequency_cm-1": 123, "symmetry": "Ag", "relative_intensity": null, "raman_active": true, "kinetic_energy": "Te 88%"}, {"frequency_cm-1": 160, "symmetry": "B2u (∥ b)", "relative_intensity": 4, "raman_active": false, "kinetic_energy": "Ca 69%, Mn 19%"}, {"frequency_cm-1": 164, "symmetry": "B3u (∥ a)", "relative_intensity": 100, "raman_active": false, "kinetic_energy": "Ca 78%, Te 17%"}, {"frequency_cm-1": 164, "symmetry": "Au", "relative_intensity": null, "raman_active": false, "kinetic_energy": "Ca 88%"}, {"frequency_cm-1": 166, "symmetry": "B1u (∥ c)", "relative_intensity": 51, "raman_active": false, "kinetic_energy": "Ca 59%, Mn 25%, Te 16%"}, {"frequency_cm-1": 173, "symmetry": "B1g", "relative_intensity": null, "raman_active": true, "kinetic_energy": "Mn 71%, Te 29%", "motion": "stretches Mn–Te"}, {"frequency_cm-1": 175, "symmetry": "B3u (∥ a)", "relative_intensity": 13, "raman_active": false, "kinetic_energy": "Mn 67%, Te 27%", "motion": "stretches Mn–Te"}, {"frequency_cm-1": 177, "symmetry": "B1u (∥ c)", "relative_intensity": 51, "raman_active": false, "kinetic_energy": "Ca 75%, Te 20%"}, {"frequency_cm-1": 199, "symmetry": "Ag", "relative_intensity": null, "raman_active": true, "kinetic_energy": "Mn 77%, Te 22%", "motion": "stretches Mn–Te"}, {"frequency_cm-1": 200, "symmetry": "B2u (∥ b)", "relative_intensity": 20, "raman_active": false, "kinetic_energy": "Ca 90%"}, {"frequency_cm-1": 205, "symmetry": "B3g", "relative_intensity": null, "raman_active": true, "kinetic_energy": "Mn 71%, Te 26%", "motion": "stretches Mn–Te"}, {"frequency_cm-1": 211, "symmetry": "B1u (∥ c)", "relative_intensity": 0, "raman_active": false, "kinetic_energy": "Mn 46%, Ca 39%, Te 15%", "motion": "stretches Mn–Te"}, {"frequency_cm-1": 218, "symmetry": "B2u (∥ b)", "relative_intensity": 19, "raman_active": false, "kinetic_energy": "Mn 56%, Ca 25%, Te 17%", "motion": "stretches Mn–Te"}]}, "structure": {"cell": {"a": 4.447, "b": 14.626, "c": 11.74}, "sites": [["Sr", "4c", 0, 0.2426, 0.25], ["Ca", "4a", 0, 0, 0], ["Mn", "4c", 0, 0.528, 0.25], ["Te", "4c", 0, 0.9175, 0.25], ["Te", "8f", 0, 0.3572, 0.5706]], "relaxed_in": "r²SCAN+rVV10", "starting_structure": "a calculated one from the Open Quantum Materials Database"}, "ground_state": {"method": "r²SCAN+rVV10", "program": "dft", "energy_above_hull_meV_per_atom": 44, "magnetic_order": "antiferromagnetic"}, "notes_on_the_results": {"notes": ["Those differ slightly, which adds to the error of any difference between the runs, and can by itself fail a check.", "HSE06 gave no electronic permittivity. The response to a field didn't converge with the k-points of our usual mesh, and no finer one was run. So PBEsol stood in for HSE06, with a U of 3.9 eV on Mn. In our tests PBEsol+U's value was 8 to 34% above HSE06's in seven magnets, and 81% in one with a narrow gap, so it doesn't compare well with another crystal's in HSE06.", "The Born charges, as means over directions and each element's atoms, are 2.73 for Sr, 2.12 for Ca, 1.52 for Mn and −2.12 for Te. A line's dipole needn't follow from the mean Born charges, since their principal values run from 1.40 to 2.61 for Ca and from −2.69 to −1.76 for Te.", "The remaining notes are on the crystal's structure and ground state.", "The ground state's band edges weren't searched for again with spin–orbit coupling, so its gap with that may be too wide."]}, "run_times": {"this_property": ["r²SCAN+rVV10 finite-difference Γ-point phonons with their ground state (24 atoms, 20 k-points, spin-polarised): 21 min on 16 vCPUs (Intel Xeon).", "r²SCAN+rVV10 single point with Berry-phase polarisation, 22 runs (24 atoms, 48 k-points, spin-polarised): 30 s to 2.9 min each on 16 vCPUs, summing to 24 min.", "HSE06 single point (24 atoms, 6 k-points, spin-polarised): 71 s on 16 vCPUs (AMD EPYC).", "HSE06 DFPT permittivity and Born charges with their ground state (24 atoms, 6 k-points, spin-polarised): 50 min on 32 vCPUs (Intel Xeon).", "PBEsol+U single point (24 atoms, 12 k-points, spin-polarised): 34 s on 4 vCPUs (AMD EPYC).", "PBEsol+U single point (24 atoms, 60 k-points, spin-polarised): 19 s on 16 vCPUs (AMD EPYC).", "PBEsol+U single point with band energies, 3 runs (24 atoms, 60 k-points, spin-polarised): from 90 s to 1.9 min (both of those: bands at 20 k-points) on 16 vCPUs, summing to 4.9 min.", "PBEsol+U DFPT permittivity and Born charges with their ground state (24 atoms, 6 k-points, spin-polarised): 6.0 min on 16 vCPUs (Intel Xeon).", "PBEsol+U DFPT permittivity and Born charges with their ground state (24 atoms, 20 k-points, further k-points of its own for the field's response, spin-polarised): 5.8 min on 16 vCPUs (AMD EPYC).", "Together these used 44 vCPU-hours."]}}